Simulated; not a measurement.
{"material": "amorphous SiO₂/largely crystalline HfO₂ with an oxide layer of 75% Na and 25% Ga", "family": "dipole layers between amorphous silica and largely crystalline hafnia", "design": {"dopant": "Ga", "codopant": "Na", "share": 75}, "added_cations_1e14_per_cm2": {"Ga": 1.81, "Na": 5.44}, "method": "Learned potentials made this structure. NEP89 quenched the two films, and PET-MAD relaxed them, and then, with every mass set to 25 u, melted the middle of the stack at 5000 K, held it at 3200 K for 4.5 ps, cooled it to 1400 K in 9 ps and then to 100 K, and relaxed it. r²SCAN at 500 eV (PAW, Γ point, dipole correction) then relaxed it for up to 12 steps, towards 0.12 eV/Å. Atoms tagged 0 stayed where the potentials put them, and those tagged 2 moved as one body. The undoped stacks' and crystalline oxides' values were calculated beforehand in the DFT code, with the same PAW files. A threshold shift is the vacuum step of a blank, which is the same stack with a layer of HfO₂, less this stack's.", "check_against_measurements": "This method missed its check: for six elements, differences between mean shifts were 0.32 V off, where 0.25 was allowed and predicting no change gives 0.44. That supports a large change's direction, and not its size. The other quantities are unchecked. No measured shift was compared for Ga. No measured shift was compared for Na.", "limits": "There is no silicon channel, gate metal or fixed charge, and the layer was put at the interface by hand. The potentials have no explicit long-range electrostatics. PET-MAD's energies favour large dipoles more than r²SCAN's do, so it probably exaggerates differences between layers. The slab's free faces can set its gap. The melt's height is fixed by an assumed volume for each oxide, which the added thickness mostly repeats.", "note": "This is one small glass. Its step scatters from glass to glass by 0.6 to 1.2 V, depending on the layer, so only the mean of many is a prediction. A state's shares are as the DFT code divides it among the atoms, and another division would give other shares.", "zero_of_the_shifts": "The blank only adds HfO₂ to HfO₂, which should shift nothing, yet its vacuum step lies 0.26 ± 0.05 V from that of the stack with no layer, for an unknown cause. So the zero of these shifts is unsure by about that much, and those from the blank were mostly more negative than the measured ones.", "threshold_shift_of_all_cells_V": {"mean": -1.174, "standard_error": 0.081, "cells": 125, "mean_from_the_stack_with_no_layer": -0.91}, "r2SCAN": {"vacuum_step_hafnia_less_silica_eV": -0.76, "slab_gap_eV": 3.458, "highest_filled_state_shares": {"Si": 0.05, "O": 0.93, "Hf": 0.0, "Ga": 0.0, "Na": 0.02}, "lowest_empty_state_shares": {"Si": 0.0, "O": 0.4, "Hf": 0.6, "Ga": 0.0, "Na": 0.0}, "threshold_shift_V": -0.613, "largest_force_left_eV_per_angstrom": 0.277, "dopants": {"Ga": {"effective_coordination_number": 4.34, "oxygen_bond_angstrom": 1.873, "share_of_its_oxygens_on_Si": 0.44, "share_of_its_oxygens_on_Hf": 0.56}, "Na": {"effective_coordination_number": 3.79, "oxygen_bond_angstrom": 2.401, "share_of_its_oxygens_on_Si": 0.65, "share_of_its_oxygens_on_Hf": 0.52}}, "Si_O_Si_bridges": 41, "oxygens_on_one_Si": 14, "O_O_bonds": 0}, "structure_from_the_learned_potentials": {"cell_angstrom": [10.5, 10.5, 28.0], "elements": "Si Si Si O Si O Si O O O O Si Si Si Si O O Si O Si Si O O Si O Si O O Si O O Si O Si O Si Si O Si Si Si O O O O O O O O Si O O O O Si O O O O O O O O O O O O O O O O O O Hf Hf O O O O O O O O O Hf O O O O O O O O Hf O O O Hf O Hf O O Hf O Hf Hf Hf O O O Hf O O Hf Hf O O Hf O O Hf Hf O O O Hf Hf O O Hf Hf O Hf O O O O Hf Hf O O Hf O O O O O Ga O Ga O Na O Na Na Na Na Na", "tags": "10111100011101110101110110100110100001000111000001010100100100000101011121111211211122212221211122121122112222222211222211212111121121211212122111111111111111", "positions_angstrom": [[10.462, 7.209, 13.973], [4.583, 10.281, 6.028], [4.294, 7.215, 10.384], [8.889, 1.141, 9.735], [0.494, 8.848, 11.557], [8.916, 6.873, 10.353], [7.96, 3.932, 8.413], [3.571, 0.845, 5.27], [2.392, 4.998, 7.532], [1.68, 2.007, 12.713], [5.66, 7.036, 9.474], [6.751, 2.02, 13.249], [2.43, 1.911, 5.787], [3.092, 10.21, 11.013], [2.066, 5.205, 13.691], [2.89, 0.596, 9.668], [4.439, 0.126, 7.63], [0.658, 3.194, 12.43], [9.932, 1.533, 7.286], [8.546, 7.616, 11.791], [8.808, 2.455, 10.743], [4.578, 6.292, 11.644], [4.771, 2.489, 8.808], [3.972, 6.962, 15.023], [2.905, 3.901, 14.149], [3.667, 1.329, 8.432], [3.056, 6.492, 9.635], [2.744, 3.464, 5.358], [8.448, 7.494, 6.584], [7.0, 7.919, 11.958], [0.331, 6.86, 17.303], [3.612, 7.319, 6.315], [0.677, 5.813, 14.444], [7.721, 10.218, 5.846], [0.664, 5.128, 5.666], [2.115, 6.365, 8.363], [6.062, 6.389, 8.053], [6.585, 0.491, 13.489], [2.249, 4.91, 5.907], [8.604, 1.15, 8.14], [9.87, 1.815, 5.682], [1.417, 4.658, 12.248], [3.924, 8.793, 10.658], [0.543, 8.334, 9.999], [9.361, 3.34, 5.345], [0.924, 1.578, 5.217], [7.606, 2.42, 7.955], [9.434, 7.773, 7.862], [8.337, 8.736, 5.544], [10.062, 7.274, 9.268], [4.711, 6.505, 7.193], [10.026, 3.348, 13.558], [7.852, 10.403, 7.459], [7.814, 2.215, 11.951], [9.651, 4.77, 6.088], [9.295, 4.494, 7.661], [0.596, 6.085, 8.873], [6.132, 10.405, 5.501], [3.072, 6.178, 5.258], [9.377, 9.039, 11.797], [4.128, 8.732, 5.728], [7.008, 7.414, 7.278], [8.808, 6.131, 5.754], [6.715, 4.896, 8.043], [2.352, 7.602, 7.324], [1.58, 9.999, 11.57], [8.712, 0.802, 5.103], [0.885, 7.864, 12.785], [2.51, 1.845, 7.414], [8.226, 3.802, 9.991], [9.141, 6.679, 13.045], [10.365, 2.846, 11.01], [8.683, 1.693, 22.824], [1.38, 6.861, 18.984], [4.178, 1.716, 17.214], [6.948, 5.118, 12.861], [5.323, 2.773, 12.83], [8.653, 3.444, 20.869], [10.386, 3.7, 17.252], [5.546, 10.455, 17.175], [0.998, 8.679, 22.897], [2.628, 8.387, 18.734], [7.682, 4.963, 18.58], [10.498, 5.239, 19.324], [4.807, 5.182, 21.354], [8.686, 8.686, 22.833], [8.65, 10.433, 20.877], [2.541, 2.72, 17.536], [5.927, 3.435, 21.057], [3.437, 1.686, 22.836], [8.656, 6.944, 20.868], [3.126, 0.136, 17.932], [0.683, 6.938, 21.068], [1.189, 3.499, 18.695], [4.009, 1.423, 15.247], [9.929, 8.192, 15.114], [3.439, 8.677, 22.824], [7.397, 6.935, 22.45], [8.189, 9.864, 17.55], [10.063, 5.19, 21.355], [7.359, 2.934, 14.457], [5.254, 5.188, 19.329], [7.392, 3.439, 22.45], [3.404, 6.915, 20.876], [6.671, 6.822, 18.925], [1.363, 10.331, 18.828], [10.063, 8.685, 21.367], [3.398, 10.438, 20.879], [3.398, 3.426, 20.87], [3.437, 5.173, 22.83], [10.064, 1.687, 21.362], [0.996, 1.688, 22.892], [0.994, 5.188, 22.888], [7.394, 10.437, 22.458], [4.259, 8.875, 17.655], [0.05, 8.685, 19.229], [0.675, 3.437, 21.071], [2.148, 10.433, 22.467], [6.248, 8.683, 22.881], [0.676, 10.435, 21.084], [6.477, 3.372, 18.922], [8.454, 4.537, 13.965], [6.242, 5.186, 22.879], [0.47, 10.227, 17.108], [8.684, 5.194, 22.82], [9.318, 5.41, 17.445], [3.552, 2.033, 13.46], [5.173, 1.69, 19.221], [3.901, 5.621, 15.92], [2.146, 6.929, 22.46], [9.695, 8.671, 17.096], [8.295, 7.276, 17.866], [4.806, 1.687, 21.36], [5.252, 3.568, 17.295], [6.244, 1.692, 22.883], [7.705, 1.916, 18.559], [5.236, 6.986, 17.596], [4.815, 8.681, 21.357], [6.87, 0.126, 18.715], [5.922, 10.436, 21.073], [5.753, 8.77, 19.266], [2.147, 3.433, 22.458], [5.929, 6.932, 21.059], [2.528, 5.27, 18.51], [5.429, 7.285, 14.363], [0.55, 1.644, 19.297], [2.988, 6.543, 13.779], [4.217, 5.246, 17.673], [8.436, 5.343, 15.696], [5.958, 6.607, 12.772], [3.936, 0.45, 12.147], [5.636, 9.691, 14.874], [3.639, 8.342, 15.83], [1.096, 3.334, 8.922], [6.141, 10.009, 11.585], [10.472, 1.778, 16.045], [5.323, 3.726, 10.646], [5.365, 4.16, 14.941]]}, "structure_after_r2SCAN": {"cell_angstrom": [10.5, 10.5, 28.0], "elements": "Si Si Si O Si O Si O O O O Si Si Si Si O O Si O Si Si O O Si O Si O O Si O O Si O Si O Si Si O Si Si Si O O O O O O O O Si O O O O Si O O O O O O O O O O O O O O O O O O Hf Hf O O O O O O O O O Hf O O O O O O O O Hf O O O Hf O Hf O O Hf O Hf Hf Hf O O O Hf O O Hf Hf O O Hf O O Hf Hf O O O Hf Hf O O Hf Hf O Hf O O O O Hf Hf O O Hf O O O O O Ga O Ga O Na O Na Na Na Na Na", "tags": "10111100011101110101110110100110100001000111000001010100100100000101011121111211211122212221211122121122112222222211222211212111121121211212122111111111111111", "positions_angstrom": [[10.626, 7.06, 13.947], [4.583, 10.281, 6.028], [4.319, 7.161, 10.396], [8.937, 1.14, 9.722], [0.579, 8.776, 11.577], [8.958, 6.844, 10.364], [7.96, 3.932, 8.413], [3.571, 0.845, 5.27], [2.392, 4.998, 7.532], [1.93, 2.087, 12.429], [5.676, 7.021, 9.479], [7.007, 1.814, 13.298], [2.43, 1.911, 5.787], [3.137, 10.169, 11.009], [2.28, 5.171, 13.614], [2.92, 0.568, 9.672], [4.439, 0.126, 7.63], [0.852, 3.247, 12.27], [9.932, 1.533, 7.286], [8.652, 7.514, 11.848], [8.927, 2.46, 10.719], [4.657, 6.259, 11.662], [4.771, 2.489, 8.808], [4.168, 6.822, 15.097], [3.145, 3.861, 14.005], [3.667, 1.329, 8.432], [3.073, 6.454, 9.634], [2.744, 3.464, 5.358], [8.448, 7.494, 6.584], [7.111, 7.787, 12.073], [0.581, 6.692, 17.302], [3.612, 7.319, 6.315], [0.905, 5.713, 14.421], [7.721, 10.218, 5.846], [0.664, 5.128, 5.666], [2.115, 6.365, 8.363], [6.062, 6.389, 8.053], [6.936, 0.274, 13.563], [2.249, 4.91, 5.907], [8.604, 1.15, 8.14], [9.87, 1.815, 5.682], [1.617, 4.716, 12.145], [3.938, 8.737, 10.657], [0.564, 8.336, 9.992], [9.361, 3.34, 5.345], [0.924, 1.578, 5.217], [7.606, 2.42, 7.955], [9.434, 7.773, 7.862], [8.337, 8.736, 5.544], [10.074, 7.277, 9.265], [4.711, 6.505, 7.193], [10.218, 3.385, 13.387], [7.852, 10.403, 7.459], [8.03, 2.158, 11.992], [9.651, 4.77, 6.088], [9.295, 4.494, 7.661], [0.602, 6.09, 8.865], [6.132, 10.405, 5.501], [3.072, 6.178, 5.258], [9.473, 8.939, 11.889], [4.128, 8.732, 5.728], [7.008, 7.414, 7.278], [8.808, 6.131, 5.754], [6.715, 4.896, 8.043], [2.352, 7.602, 7.324], [1.635, 9.957, 11.601], [8.712, 0.802, 5.103], [1.02, 7.743, 12.75], [2.51, 1.845, 7.414], [8.212, 3.77, 10.001], [9.287, 6.522, 13.044], [10.486, 2.921, 10.872], [9.058, 1.513, 22.851], [1.641, 6.706, 18.986], [4.421, 1.553, 17.196], [6.988, 4.963, 12.991], [5.554, 2.514, 12.878], [9.027, 3.264, 20.896], [10.604, 3.494, 17.315], [5.779, 10.286, 17.176], [1.373, 8.499, 22.924], [2.879, 8.271, 18.844], [7.973, 4.793, 18.626], [10.785, 5.086, 19.341], [5.182, 5.002, 21.381], [9.061, 8.506, 22.86], [9.025, 10.253, 20.904], [2.92, 2.641, 17.736], [6.302, 3.255, 21.084], [3.812, 1.506, 22.863], [9.03, 6.764, 20.895], [3.343, -0.012, 17.897], [1.057, 6.758, 21.095], [1.428, 3.33, 18.738], [4.12, 1.437, 15.255], [10.08, 8.027, 15.104], [3.813, 8.497, 22.851], [7.771, 6.755, 22.477], [8.392, 9.725, 17.416], [10.437, 5.01, 21.382], [7.621, 2.729, 14.511], [5.534, 4.989, 19.335], [7.766, 3.259, 22.477], [3.778, 6.735, 20.903], [6.92, 6.641, 18.925], [1.605, 10.151, 18.83], [10.438, 8.505, 21.394], [3.772, 10.258, 20.906], [3.773, 3.246, 20.897], [3.811, 4.993, 22.857], [10.438, 1.507, 21.389], [1.371, 1.508, 22.919], [1.368, 5.008, 22.915], [7.769, 10.257, 22.485], [4.474, 8.721, 17.691], [0.301, 8.503, 19.248], [1.05, 3.257, 21.098], [2.522, 10.253, 22.494], [6.622, 8.503, 22.908], [1.051, 10.255, 21.111], [6.767, 3.193, 18.918], [8.598, 4.391, 13.951], [6.616, 5.006, 22.906], [0.657, 10.058, 17.151], [9.058, 5.014, 22.848], [9.592, 5.23, 17.465], [3.705, 1.957, 13.427], [5.531, 1.48, 19.241], [4.135, 5.434, 15.928], [2.521, 6.749, 22.488], [9.928, 8.483, 17.092], [8.523, 7.124, 17.859], [5.181, 1.507, 21.386], [5.555, 3.388, 17.288], [6.619, 1.512, 22.91], [7.99, 1.739, 18.439], [5.47, 6.82, 17.621], [5.189, 8.501, 21.384], [7.1, -0.046, 18.701], [6.297, 10.256, 21.1], [6.044, 8.612, 19.273], [2.522, 3.253, 22.485], [6.303, 6.752, 21.086], [2.796, 5.145, 18.54], [5.624, 7.187, 14.451], [0.782, 1.469, 19.314], [3.2, 6.495, 13.818], [4.463, 5.044, 17.684], [8.719, 5.136, 15.712], [6.037, 6.475, 12.824], [4.039, 0.358, 12.133], [6.746, 9.222, 15.13], [3.748, 8.13, 15.965], [1.433, 3.312, 9.047], [6.061, 9.777, 11.808], [9.645, 1.375, 16.754], [5.558, 3.505, 10.695], [5.55, 3.956, 14.928]]}, "run_times": ["melt and quench of 2 cells with the learned potential PET-MAD, 64 runs (158 atoms): 2,685 to 6,241 s each on 4 vCPUs (AMD EPYC, Intel Xeon).", "r²SCAN relaxation, 125 runs (158 atoms): 138 to 780 s each on 16 vCPUs (AMD EPYC, Intel Xeon).", "HSE06 single point, 4 runs (158 atoms): 514 to 1,085 s each on 16 vCPUs (AMD EPYC, Intel Xeon)."]}